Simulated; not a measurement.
{"formula": "CsYZnSe3", "space_group": "Cmcm", "property": "an insulator's quasiparticle gap, as photoemission measures it", "method": {"name": "G₀W₀, starting from the crystal as relaxed in r²SCAN+rVV10", "program": "dft", "settings": {"start": "PBE"}, "as_run": ["G₀W₀ from PBE, by the DFT code, on the structure that r²SCAN+rVV10 relaxed in the DFT code, with the screening's full dependence on frequency and without spin–orbit coupling or phonons."], "by_quantity": ["band gap, least direct gap: G₀W₀ from PBE"], "in_general": "One step of many-body perturbation theory corrects a starting functional's band edges for screened exchange and correlation. Excitons, phonons and spin–orbit coupling, which usually lower absorption edges, are left out. Started from r²SCAN it averaged 0.1 eV above 24 simple solids' measured gaps, and started from HSE06 0.3, scattering by 0.2. From r²SCAN, shallow filled d levels left gaps too narrow, by 1.4 eV in CuCl and 0.5 in ZnO, probably partly because our basis is incomplete. The DFT code calculates the quasiparticle levels. Our own scripts extrapolate them in plane waves and k-points, interpolate the corrections onto the crystal's denser bands, and for heavy atoms may estimate spin–orbit coupling from its effect in r²SCAN.", "caveats": ["One step of GW depends on its start. From PBE it usually leaves gaps too narrow, most with shallow filled d levels, or where it more than doubles PBE's gap."]}, "notes": ["G₀W₀ from PBE, by the DFT code, on the structure that r²SCAN+rVV10 relaxed in the DFT code, with the screening's full dependence on frequency and without spin–orbit coupling or phonons."], "structure": {"cell": {"a": 4.129, "b": 15.784, "c": 10.908}, "sites": [["Cs", "4c", 0, 0.2589, 0.25], ["Y", "4a", 0, 0, 0], ["Zn", "4c", 0, 0.5409, 0.25], ["Se", "4c", 0, 0.946, 0.25], ["Se", "8f", 0, 0.3807, 0.5587]], "relaxed_in": "r²SCAN+rVV10", "starting_structure": "a measured one from the Crystallography Open Database"}, "values": {"band_gap_by_G₀W₀_from_PBE_in_eV": 3.59, "least_direct_gap_by_G₀W₀_from_PBE_in_eV": 3.59, "excess_of_the_least_direct_gap_over_the_band_gap_by_G₀W₀_from_PBE_in_eV": 0}, "notes_on_the_results": {"notes": ["Band gap by G₀W₀: 3.59 eV, direct, at Γ. In r²SCAN+rVV10 the conduction-band bottom lies elsewhere, at the zone-boundary point k = (0, 1, 0). G₀W₀ puts the band there 0.06 eV above its own bottom. Here k is in the reciprocal axes of the conventional cell.", "In PBE, G₀W₀'s two edge states lie 2.16 eV apart. With bare exact exchange in place of PBE's exchange and correlation they would lie 9.1 eV apart, so screening takes back 5.5 eV. The quasiparticles' weights Z are 0.77 at the top and 0.79 at the bottom.", "Convergence: 24 k-points, with the screening and the empty bands cut off at 100 eV, give an unconverged 3.40 eV. Extrapolating the mesh, from 10 and 24 points, changes that by +0.02 eV. Extrapolating the basis, by runs with harder PAW files and cutoffs of up to 260 eV on a coarser mesh, and by a remainder that is fitted to higher cutoffs in small cells, changes it by +0.17 eV. The numerical error is about ±0.06 eV, mostly from the basis.", "Spin–orbit coupling narrows r²SCAN's gap by 0.09 eV."], "on_the_method": {"caveats": ["The numerical error is about ±0.06 eV, mostly from the basis."], "uncertainty_of_the_calculation": {"band gap": "0.06 eV"}}}, "run_times": {"this_calculation": ["G₀W₀@PBE quasiparticle energies with their ground state, 3 runs (12 atoms): from 88 s (4 k-points, 887 bands, 100 eV screening cutoff) to 5.7 min (10 k-points, 887 bands, 100 eV screening cutoff) on 4 vCPUs (AMD EPYC), summing to 9.8 min.", "G₀W₀@PBE quasiparticle energies with their ground state, 2 runs (12 atoms): 4.2 min (4 k-points, 1,799 bands, 165 eV screening cutoff) and 9.3 min (24 k-points, 887 bands, 100 eV screening cutoff) on 16 vCPUs (AMD EPYC).", "G₀W₀@PBE quasiparticle energies with their ground state (12 atoms, 4 k-points, 3,471 bands, 260 eV screening cutoff): 9.0 min on 60 vCPUs (AMD EPYC).", "r²SCAN+rVV10 single point with band energies (12 atoms, 48 k-points, bands at 10 k-points): 10 s on 4 vCPUs (Intel Xeon).", "r²SCAN single point, 2 runs (12 atoms): 7 s (48 k-points) and 11 s (120 k-points) on 4 vCPUs (AMD EPYC).", "r²SCAN single point with band energies (12 atoms, 48 k-points, bands at 49 k-points): 7 s on 16 vCPUs (Intel Xeon).", "r²SCAN single point with band energies (12 atoms, 48 k-points, bands at 8 k-points): 14 s on 4 vCPUs (Intel Xeon).", "r²SCAN+SOC single point with band energies (12 atoms, 48 k-points, with a search for the band edges over many further k-points): 89 s on 16 vCPUs (Intel Xeon).", "Together these used 14 vCPU-hours."]}}